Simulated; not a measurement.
{"formula": "LaAuSb2", "space_group": "P4/nmm", "property": "phonon-limited electrical resistivity", "method": {"name": "Harmonic phonons and their coupling to the electrons by linear response in PBEsol, with spin–orbit coupling, and then the Boltzmann equation, whose result our own script scales to the converged plasma energy", "program": "our DFT code", "known_error": "In our tests on 16 heavy metals it gave 0.6 to 1.3 times the measured resistivities, and typically 0.85 times."}, "notes": ["The mesh of phonons stands for a supercell 13 Å wide. The electrons' smearing of 0.4 eV, with which the phonons were calculated, can hide a weak charge-density wave. For the sums over the Fermi surface, the phonons and their coupling were interpolated onto a much denser mesh.", "The resistivity that is given without an axis is the inverse of the conductivity's mean over directions, the mean free path is a mean too, and the plasma energy a root mean square.", "In our tests on 19 superconductors, which were without spin–orbit coupling, λ in PBEsol missed the value inferred from experiment by a factor of 1.4 on average.", "It's in PBEsol since we don't run r²SCAN's linear response with spin–orbit coupling.", "The remaining notes are on the crystal's structure and ground state.", "Only estimates put some other structures of this formula higher, so one may still be lower. They rest partly on a stored DFT result in VASP's r²SCAN+rVV10, shifted by a fit to the scale of our DFT code's r²SCAN+rVV10, and partly on a structure that a learned potential relaxed, and DFT didn't."], "caution": "Some of these results are doubtful; see the notes after them.", "values": {"resistivity_300K_microohm_cm": 40, "resistivity_by_axis_300K_microohm_cm": {"a": 30, "c": 140}, "resistivity_rise_300K_percent_per_K": 0.34, "resistivity_77K_microohm_cm": 8.3, "resistivity_of_8nm_wire_along_best_of_three_axes_300K_microohm_cm": 56, "current_weighted_mean_free_path_300K_nm": 6.3, "drude_lifetime_300K_fs": 7.5, "electronic_thermal_conductivity_by_wiedemann_franz_300K_W_per_m_K": 18, "plasma_energy_eV": 4.0, "plasma_energy_by_axis_eV": {"a": 4.7, "c": 1.9}, "root_mean_square_fermi_speed_1e6_m_per_s": 0.6, "states_of_both_spins_at_fermi_level_per_eV_per_atom": 0.43, "electron_phonon_coupling_lambda": 0.48, "transport_electron_phonon_coupling": 0.63, "phonon_energy_below_which_half_of_the_transport_coupling_lies_meV": 11, "phonon_energy_below_which_half_of_the_resistivity_at_77K_lies_meV": 10}, "structure": {"origin_choice": 2, "cell": {"a": 4.436, "c": 10.594}, "sites": [["La", "2c", 0.25, 0.25, 0.2545], ["Au", "2a", 0.75, 0.25, 0], ["Sb", "2b", 0.75, 0.25, 0.5], ["Sb", "2c", 0.25, 0.25, 0.8319]], "relaxed_in": "r²SCAN+rVV10", "starting_structure": "a measured one from the Crystallography Open Database"}, "ground_state": {"method": "r²SCAN+rVV10", "program": "our DFT code", "energy_above_hull_meV_per_atom": 30, "magnetic_order": "none"}, "notes_on_the_results": {"notes": ["The values aren't for the structure given, but for the one to which it relaxes again in PBEsol without dispersion forces or spin–orbit coupling, where its volume is 2.9% smaller and its cell's proportions change by 3%.", "The density of states is averaged over much less than 0.1 eV, and a mean over that range differs from it.", "In μΩ cm, the resistivity is 1207 times the transport coupling, λ_tr, over the square of the plasma energy in eV, times 0.98 for how fully 300 K excites the phonons, and times 0.87 for the rest: the current favours the states that scatter least, and the bands change within kT of the Fermi level. The rise with temperature and the value at 77 K are by Ziman's formula, which at 77 K lay 10 to 80% above the full Boltzmann equation in our tests.", "The wire is a square one along a, the best of three directions at right angles, whose walls scatter every electron diffusely. Wires in other directions may differ: in our two tests on cubic metals, they gave up to 7% more in NiAl, and about twice as much in ReO₃.", "The mean free path isn't scaled to the converged plasma energy, and its convergence with the mesh for the Fermi surface wasn't checked. With an eighth of the points on the mesh for the Fermi surface, the resistivity comes out 6% higher, and changes by up to 6% along single directions, and the wire's differs by 3%. That is usually mostly the coarser mesh's own error, and no error bar. The full mesh's density of states is within 3% of the converged one. The phonons' own mesh wasn't refined. At q = (0, 0, 0.5), q = (0.5, 0, 0.5) and q = (0.5, 0.5, 0.5) in the reciprocal axes of the cell that is given, where a distortion would double the primitive cell, the phonons are merely interpolated, so an instability there could be missed.", "The Fermi level lies on a narrow peak, where the density of states is 31% above its mean over about 0.2 eV either way. The smeared phonons don't feel that peak, and scattering would wash it out, so λ may be too high."]}, "run_times": {"this_property": ["Our DFT code, PBEsol single point, 2 runs (8 atoms): 5 s (75 k-points) and 20 s (432 k-points) on 4 vCPUs (Intel Xeon).", "Our DFT code, PBEsol relaxation (8 atoms, 196 k-points, 5 steps): 16 s on 4 vCPUs (Intel Xeon).", "Our DFT code, PBEsol+SOC DFPT electron–phonon coupling with its ground state, Boltzmann resistivity and Eliashberg equations (8 atoms, 216 k-points, 8-point q-mesh, 4,096-point fine k- and q-mesh): 75 min on 60 vCPUs (Intel Xeon).", "Together these used 75 vCPU-hours."]}}